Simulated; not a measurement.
{"series": "Knocking Ti, kicked with one shared ligand, off bare TiN(100), along the normal, after a modification (6 in the cell, or 8.4 per nm²)", "what_changes": "the modifier, and with it the site", "about": "These values are gathered from the members' own records, and the series may have further members that aren't given here. A pair of members is compared in the methods that have both. The methods disagree on it if two put it in opposite orders, each by more than any stated margin, and it's otherwise too close to tell if one is within that margin. Signs are counted likewise. A percentage is null where the mean size is within the margin. Agreement between methods doesn't show that they're right.", "quantities": [{"quantity": "the least kick that takes it off, in eV", "methods_and_checks": ["Molecular dynamics in r²SCAN in VASP, on few k-points, with each threshold found to within 3%. Where surfaces are compared, each has one site, chosen for its few bonds to the host, and beside a foreign atom if any is. It needn't be the easiest site. A group's atoms all get the same velocity, and the threshold for a recoil of just one of them could be quite different. A sample was searched again in other functionals. Three thresholds in r²SCAN were checked against electron-beam damage. A threshold's largest part is the energy to free an atom, which was checked by 24 elements' cohesive energies, without zero-point or spin–orbit terms. In r²SCAN those are a mean of 0.36 eV (6%) off, and the differences between elements 0.51 eV (25%), of which 94% have the right sign. The three thresholds meet the marks that were set beforehand, and those differences miss theirs, of 20%. Neither check has a surface of this sort, so it's unchecked."], "members": [{"member": "N replaced by 2 O: TiO from atom 50, with 4 bonds to O and Ti", "note": "Its own record lists doubts.", "r²SCAN": 13.5}, {"member": "N replaced by O: TiO from atom 40, with 8 bonds to N, O and Ti", "r²SCAN": 10.0}, {"member": "added H: TiH from atom 52, with 8 bonds to N and Ti", "note": "Ti leaves.", "r²SCAN": 9.19}, {"member": "added O: TiO from atom 51, with 5 bonds to N, O and Ti", "r²SCAN": 15.9}]}, {"quantity": "the frozen removal energy, in eV", "methods_and_checks": ["In VASP, on few k-points. The energy to take the kicked atoms far away with every atom frozen, theirs and the slab's, as single points on the r²SCAN structure. The slab and the free atoms are each neutral, and each the lowest that a few starting spins led to. The other methods start from r²SCAN's electronic states, and only rVV10 has long-range dispersion. Nothing relaxes, so it's more than a desorption energy. It can't be measured."], "members": [{"member": "N replaced by 2 O: TiO from atom 50, with 4 bonds to O and Ti", "note": "Its own record lists doubts.", "r²SCAN": 13.28, "r²SCAN+rVV10": 13.6, "PBEsol": 13.45, "RPBE": 11.51}, {"member": "N replaced by O: TiO from atom 40, with 8 bonds to N, O and Ti", "r²SCAN": 10.75, "r²SCAN+rVV10": 11.17, "PBEsol": 11.63, "RPBE": 9.19}, {"member": "added H: TiH from atom 52, with 8 bonds to N and Ti", "r²SCAN": 9.47, "r²SCAN+rVV10": 9.82, "PBEsol": 10.91, "RPBE": 8.74}, {"member": "added O: TiO from atom 51, with 5 bonds to N, O and Ti", "r²SCAN": 15.69, "r²SCAN+rVV10": 16.01, "PBEsol": 15.61, "RPBE": 13.56}], "agreement": {"margin": 0.1, "all methods": {"on_each_member's_sign": {"agree": 4, "disagree": 0}, "on_each_pair's_order": {"agree": 6, "disagree": 0}}, "r²SCAN+rVV10 against r²SCAN": {"on_each_member's_sign": {"agree": 4, "disagree": 0}, "on_each_pair's_order": {"agree": 6, "disagree": 0}, "mean_difference": 0.353, "mean_absolute_difference_as_percent_of_the_mean_size": 2.9, "mean_absolute_difference_in_changes_between_members_as_percent_of_their_mean_size": 1.6}, "PBEsol against r²SCAN": {"on_each_member's_sign": {"agree": 4, "disagree": 0}, "on_each_pair's_order": {"agree": 6, "disagree": 0}, "mean_difference": 0.603, "mean_absolute_difference_as_percent_of_the_mean_size": 5.2, "mean_absolute_difference_in_changes_between_members_as_percent_of_their_mean_size": 24.9}, "RPBE against r²SCAN": {"on_each_member's_sign": {"agree": 4, "disagree": 0}, "on_each_pair's_order": {"agree": 6, "disagree": 0}, "mean_difference": -1.55, "mean_absolute_difference_as_percent_of_the_mean_size": 12.6, "mean_absolute_difference_in_changes_between_members_as_percent_of_their_mean_size": 20.8}}}]}